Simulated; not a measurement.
{"formula": "Mg6SeS5", "space_group": "C2/m", "property": "surface energy and band edges", "of": {"face": "(1 3 1)", "termination": "Mg6SeS5, with Mg6SeS5 at 2.63 Å beneath it as cut"}, "method": {"name": "r²SCAN on a slab, with HSE06 for the band edges that are marked so", "program": "dft", "known_error": "In our tests on ten faces, ionisation energies were on average 0.4 eV off in HSE06 and 0.8 in r²SCAN, and up to 1.1 and 1.7 too low (MgO), and seven faces' affinities 0.3 and 0.4 eV off on average, and up to 0.9 and 1.2; the surface energy is untested."}, "notes": ["The band edges are the crystal's own, and leave out the face's states in the gap.", "The cut breaks 12.1 Mg–S (2.57 to 2.64 Å) and 2.4 Mg–Se (2.68 Å) bonds per nm², for the two new faces together.", "The slab is bare and stoichiometric. A learned potential (PET-OMat) chose its cut and starting positions, from which r²SCAN relaxed it, with its middle held. A reconstruction may have been missed.", "The remaining notes are on the crystal's structure and ground state.", "The gap in r²SCAN is typically 20 to 30% too narrow, by our tests."], "structure": {"cell": {"a": 6.43, "b": 11.138, "c": 6.428, "beta": 109.47}, "sites": [["Mg", "4i", 0.2568, 0, 0.7463], ["Mg", "8j", 0.245, 0.3293, 0.7475], ["Se", "2a", 0, 0, 0], ["S", "2d", 0, 0.5, 0.5], ["S", "4g", 0, 0.3336, 0], ["S", "4h", 0, 0.1667, 0.5]], "relaxed_in": "r²SCAN", "starting_structure": "a calculated one from the Alexandria database", "slab": {"atoms": 72, "thickness_A": 15.8, "surface_cell": {"a": 8.3, "b": 10.5, "gamma": 108.4}}}, "values": {"surface_energy_J_per_m2": 0.47, "ionisation_energy_eV": 5.45, "electron_affinity_eV": 2.22, "ionisation_energy_hse06_eV": 5.78, "electron_affinity_hse06_eV": 2.24, "gap_at_face_eV": 3.09, "empty_surface_states_below_conduction_bottom_eV": 0.14, "tensile_surface_stress_averaged_over_directions_N_per_m": 1.7, "outer_atoms_move_out_from_slab_middle_A": {"Mg": -0.12, "S": 0.05, "Se": 0.22}}, "ground_state": {"method": "r²SCAN", "program": "dft", "energy_above_hull_meV_per_atom": 9, "magnetic_order": "none"}, "run_times": {"this_property": ["The learned potential PET-OMat, first guess at the structure, which DFT may not use (12 atoms): 10 s on 4 vCPUs (AMD EPYC).", "The learned potential PET-OMat, screening and relaxations of candidate slabs, 3 runs (at most 128 atoms): from 28 s (1 face) to 4.5 min (17 faces) on 16 vCPUs (AMD EPYC), summing to 5.5 min.", "r²SCAN relaxation in a fixed cell, 6 runs (cell with vacuum): from 15 s (36 atoms, 6 k-points, 5 steps) to 52 s (72 atoms, 4 k-points, 4 steps) on 16 vCPUs (AMD EPYC), summing to 2.7 min.", "r²SCAN single point, 7 runs (cell with vacuum): from 12 s (48 atoms, 4 k-points) to 37 s (72 atoms, 6 k-points) on 16 vCPUs (AMD EPYC), summing to 2.5 min.", "r²SCAN single point, 5 runs: from 7 s (12 atoms, 60 k-points) to 38 s (48 atoms, 4 k-points, cell with vacuum) on 4 vCPUs (AMD EPYC), summing to 95 s.", "r²SCAN single point with band energies, 3 runs (cell with vacuum): from 42 s (60 atoms, 12 k-points, bands at 17 k-points) to 46 s (72 atoms, 6 k-points, bands at 17 k-points) on 16 vCPUs (AMD EPYC), summing to 2.2 min.", "r²SCAN single point with band energies, 2 runs (12 atoms, bands at 1 k-point): 5 s (3×3×3 k-mesh) and 8 s (36 k-points) on 4 vCPUs (AMD EPYC).", "HSE06 single point with band energies (12 atoms, 3×3×3 k-mesh, bands at 3 k-points): 12 s on 16 vCPUs (AMD EPYC).", "HSE06 single point, 3 runs (4 k-points, cell with vacuum): from 9.8 min (36 atoms) to 19 min (48 atoms) on 16 vCPUs (AMD EPYC), summing to 46 min.", "Together these used 16 vCPU-hours.", "These runs were for 3 cuts of its faces together."]}}